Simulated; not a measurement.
{"formula": "AgScSe2", "space_group": "P-3m1", "property": "point defect", "of": {"defect": "interstitial Ag"}, "method": {"name": "HSE06 supercell at one k-point, with the atoms held where r²SCAN left them after a search in PBEsol, and corrected for its size", "program": "VASP 6.6.1, with our DFT code for the band gap and the permittivities, and pydefect 0.10.1 for the correction"}, "notes": ["Charges from +3 to −1 were calculated, in a supercell of 48 atoms whose images lie 10.2 Å apart. There, at one mean-value k-point, away from Γ, VASP relaxed nine defect structures with PBEsol, and then, with r²SCAN, the best at each charge that the defect held. A relaxation stops, often at its first step in the second functional, once it is predicted to gain under 4 meV more in the first or 8 meV in the second, and that gain is counted. One that runs out of steps may have up to 50 meV left. The size correction (after Kumagai and Oba) uses a static permittivity of 16 to 27 by axis.", "Where Ag has a partly filled d or f shell, its levels are less sure, since its structures and spins come from semilocal functionals, and a hybrid too can misplace such a shell.", "Only its likeliest places were calculated, so a lower one may have been missed. Only the nearest neighbours are listed, so longer bonds may be left out.", "A shallow level's depth isn't the hybrid's own, since the model takes its mass and permittivity from the study in r²SCAN.", "The remaining notes are on the crystal's structure and ground state.", "r²SCAN puts Cu's and Ag's filled d levels too high, so such a compound's gap is typically 0.6 to 1.1 eV too narrow, and can close."], "caution": "Some of these results are doubtful; see the notes after them.", "values": {"host_band_gap_eV": 1.52, "stable_charges": [1, 0], "transition_levels": [{"charges": "+1/0", "above_valence_band_eV": 1.5, "below_conduction_band_eV": 0.02, "kind": "shallow donor"}]}, "structure": {"cell": {"a": 3.896, "c": 6.627}, "sites": [["Ag", "1a", 0, 0, 0], ["Sc", "1b", 0, 0, 0.5], ["Se", "2d", "1/3", "2/3", 0.2683]], "relaxed_in": "r²SCAN", "starting_structure": "a calculated one from the Materials Project"}, "ground_state": {"method": "r²SCAN", "program": "our DFT code", "energy_above_hull_meV_per_atom": 0, "magnetic_order": "none"}, "notes_on_the_results": {"notes": ["VASP then ran HSE06 on two of the defect's structures and on the perfect cell, with the atoms held. Those are the states that were stable in r²SCAN or might become so, with any other spin that lay lowest in PBEsol but that neither of the two could hold, and the hybrid hasn't tested any other charge. The valence-band top is the perfect cell's highest level, moved by r²SCAN's step from its k-point to the true top, and the gap of 1.5 eV is HSE06's by our DFT code.", "As the Fermi level rises through the gap, the defect's charge goes from +1 to 0. (+1/0) is shallow: no deeper state of its electron was found, and a hydrogen-like model with a calculated band mass of 0.6 free-electron masses binds it by roughly 0.016 eV. No negative state was found to be stable in the gap.", "Counting from the valence-band top, the study from r²SCAN's energies, in the same gap, has (+1/0) shallow, about 0.016 eV from the conduction-band bottom by a hydrogen-like model.", "At a charge of +1, it has 4 Se at 2.56 to 2.64 Å and 3 Ag at 2.81 Å.", "In HSE06 some of the charge is in a band at a charge of 0, so that state is left out.", "These further numbers aren't settled. A state at a charge of 0 isn't counted, since some of the charge is in a band. If it is counted, then by HSE06's own states, at +1 and 0, (+1/0) lies 0.24 eV inside the conduction band. The energy of so spread an electron depends on the cell. At its one k-point, the perfect crystal's lowest empty level lies 0.49 eV above the conduction-band bottom, and the electron gains up to 0.13 eV by exchange with itself."], "on_the_method": {"known_error": "This sort of defect wasn't checked systematically, but donors' levels deeper than 0.1 eV were 0.3 eV from measured ones on average, and anion vacancies' 0.5 eV."}}, "run_times": {"this_property": ["Our DFT code, r²SCAN single point (4 atoms, 144 k-points): 5 s on 4 vCPUs (AMD EPYC).", "Our DFT code, HSE06 single point with band energies (4 atoms, 196 k-points, bands at 3 k-points): 34 s on 16 vCPUs (AMD EPYC).", "Our DFT code, r²SCAN single point with band energies (4 atoms, 243 k-points, bands at 4 k-points): 5 s on 4 vCPUs (AMD EPYC).", "Our DFT code, r²SCAN DFPT Γ-point phonons, permittivity and Born charges with their ground state (4 atoms, 196 k-points, 405-point k-mesh for the density and further k-points of its own for the field's response): 72 s on 4 vCPUs (AMD EPYC).", "pydefect, finite-size charge corrections, 10 runs: 2 to 4 s each on 4 vCPUs (AMD EPYC), summing to 28 s.", "Its runs, timed or not, include those on the perfect crystal, and the semilocal search for the defect's structures."]}}